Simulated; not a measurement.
{"formula": "CuSbF6", "space_group": "Fm-3m", "property": "surface energy and work function", "of": {"face": "(1 0 0)", "termination": "F, with CuSbF4 at 1.94 Å beneath it as cut"}, "method": {"name": "r²SCAN on a slab", "program": "dft", "known_error": "In our r²SCAN tests, work functions were 0.2 eV too low on average and up to 0.7 (37 faces of 16 crystals), and five elements' mean surface energies within 21% of measurement; compounds' are untested."}, "notes": ["The surface stress is rough: in our test on one face of a metal, it went from 0.8 to 1.9 N/m with the mesh and the thickness.", "The cut parts a slightly buckled plane of atoms, and a face that ends in the whole plane can have very different values.", "The cut breaks 6.1 Cu–F (2.09 Å) bonds per nm², for the two new faces together.", "The slab is bare and stoichiometric. A learned potential (PET-OMat) chose its cut and starting positions, from which r²SCAN relaxed it. A reconstruction may have been missed, and no other thickness was tried.", "The values leave out spin–orbit coupling.", "The remaining notes are on the crystal's structure and ground state.", "r²SCAN puts Cu's and Ag's filled d levels too high, so such a compound's gap is typically 1 to 2 eV too narrow, and can close."], "caution": "Some of these results are doubtful; see the notes after them.", "structure": {"cell": {"a": 8.066}, "sites": [["Cu", "4a", 0, 0, 0], ["Sb", "4b", 0.5, 0.5, 0.5], ["F", "24e", 0.259, 0, 0]], "relaxed_in": "r²SCAN", "starting_structure": "a calculated one, made by putting other elements into a structure from the Materials Project or the Crystallography Open Database and relaxing it with the learned potential PET-OMat", "slab": {"atoms": 24, "thickness_A": 12.1, "surface_cell": {"a": 5.7, "b": 5.7, "gamma": 90.0}}}, "values": {"surface_energy_J_per_m2": 0.18, "work_function_eV": 5.9, "tensile_surface_stress_averaged_over_directions_N_per_m": 1.0, "outer_atoms_move_out_from_slab_middle_A": {"F": 0.06}}, "ground_state": {"method": "r²SCAN", "program": "dft", "energy_above_hull_meV_per_atom": 62, "magnetic_order": "none"}, "notes_on_the_results": {"notes": ["The atoms of so soft a crystal can stay where the learned potential left them, with forces under the limit, so the outer atoms' moves are unsure."]}, "run_times": {"this_property": ["The learned potential PET-OMat, first guess at the structure, which DFT may not use (8 atoms): 8 s on 4 vCPUs (Intel Xeon).", "The learned potential PET-OMat, screening and relaxations of candidate slabs, 3 runs (at most 112 atoms): from 57 s (1 face) to 7.7 min (8 faces) on 16 vCPUs (AMD EPYC), summing to 11 min.", "r²SCAN relaxation in a fixed cell, 3 runs (cell with vacuum): from 19 s (24 atoms, 49 k-points, 6 steps) to 49 s (48 atoms, 28 k-points, 6 steps) on 16 vCPUs (AMD EPYC), summing to 1.7 min.", "r²SCAN single point, 4 runs: from 11 s (24 atoms, 100 k-points, cell with vacuum) to 54 s (48 atoms, 60 k-points, cell with vacuum) on 16 vCPUs (AMD EPYC), summing to 2.2 min.", "r²SCAN single point, 2 runs (8 atoms): 46 s (1,700 k-points) and 95 s (1,610 k-points) on 4 vCPUs (AMD EPYC).", "Together these used 4.3 vCPU-hours.", "These runs were for 3 cuts of its faces together."]}}